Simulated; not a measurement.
{"formula": "Ti2Co21B6", "space_group": "Fm-3m", "property": "orbital make-up of the electronic states", "method": {"name": "r²SCAN, with Löwdin's projections of the states", "program": "our DFT code", "known_error": "In our tests on 61 crystals, our DFT code and VASP agreed within 0.05 eV on a centre and 1 point on a share nine times in ten, but another choice of orbitals often changes a share by 10 to 60% of itself, and typically moves a centre by 0.1 eV, or by 0.3 for an early metal's d and 0.7 for a metal's p."}, "notes": ["Our DFT code projects the states on free atoms' orbitals, made orthogonal by Löwdin's method, and our own script averages over energy, so counts and shares are approximate.", "A shell's centre is the mean energy of the middle 80% of its filled states, over all its element's atoms, and its marks are the means around their 10% and 90% points. Its count includes its share of the bonds, so a formally empty shell has one too.", "Energies are from the Fermi level, and states are counted down to −12 eV, or −17 for Ti 3d and B 2p. A shell may have gaps between its marks, so its centre is a mean and needn't be a level. Weight in a distant band can pull a mark far out, and the centre too.", "Densities of states are of both spins, and are converged to about 5%, except beside narrow peaks and in dips. Those at the Fermi level are averaged over about 0.1 eV, so beside a steep edge they take in its tail.", "The rest of the states lies in shells that aren't named, such as most elements' outer s, or in no orbital, as between the atoms. Most metals' empty p shells aren't projected on, so their neighbours' counts and shares take in part of that weight.", "The remaining notes are on the crystal's structure and ground state.", "r²SCAN puts the magnetic metals Cr, Fe and Co too low in energy beside many of their compounds, so one that has been made can seem unstable, most of all where that element is among its competing phases.", "r²SCAN can give a metal moments that are too large, or that the real one lacks, and can choose the wrong order."], "structure": {"cell": {"a": 10.417}, "sites": [["Ti", "8c", 0.25, 0.25, 0.25], ["Co", "4a", 0, 0, 0], ["Co", "32f", 0.3823, 0.3823, 0.3823], ["Co", "48h", 0, 0.1715, 0.1715], ["B", "24e", 0.2747, 0, 0]], "relaxed_in": "r²SCAN", "starting_structure": "a calculated one from the Materials Project"}, "values": {"filled_shells": {"Ti 3d": {"electrons_per_atom": 2.9, "centre_eV": -2.44, "lower_mark_eV": -4.6, "upper_mark_eV": -0.8}, "Co 3d": {"electrons_per_atom": 7.8, "centre_eV": -2.56, "lower_mark_eV": -4.8, "upper_mark_eV": -0.7}, "B 2p": {"electrons_per_atom": 2.9, "centre_eV": -4.66, "lower_mark_eV": -6.7, "upper_mark_eV": -1.8}}, "states_at_the_fermi_level_per_eV_per_atom": 0.79, "mean_states_per_eV_per_atom_in_ranges_from_the_fermi_level": {"−1.5 to 0 eV": 1.04, "−0.3 to 0 eV": 0.99, "0 to 0.3 eV": 0.79, "0 to 1.5 eV": 0.71}, "shares_at_the_fermi_level_percent": {"Co 3d": 82, "B 2p": 5, "Ti 3d": 4, "the rest": 9}, "states_at_the_fermi_level_per_eV_per_atom_of_its_element": {"Ti 3d": 0.41, "Co 3d": 0.9, "B 2p": 0.2}}, "ground_state": {"method": "r²SCAN", "program": "our DFT code", "energy_above_hull_meV_per_atom": 50, "magnetic_order": "ferromagnetic"}, "notes_on_the_results": {"notes": ["Within 1.5 eV of the Fermi level the density of states, per eV and atom and averaged over about 0.1 eV, is highest (1.78) at the lower end of that range. Within 1.5 eV of the Fermi level it is lowest (0.46) at +0.60 eV."]}, "run_times": {"this_property": ["Our DFT code, r²SCAN single point with density of states (29 atoms, 6×6×6 k-mesh, 11×11×11 k-mesh for the density of states, spin-polarised): 97 s on 16 vCPUs (AMD EPYC)."]}}